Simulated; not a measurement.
{"formula": "BaCuO2Cl", "space_group": "Cmcm", "property": "relaxed structure and formation energy", "method": {"name": "r²SCAN", "program": "dft", "known_error": "On oxides and halides in our tests, it missed measured formation enthalpies by 0.07 eV per atom and volumes by 1% on average. Its competing phases and elements may have used any of our builds. Put on one zero, their energies agreed within 0.13 meV per atom in nine of ten, but about one magnetic run in fifty ended in another state."}, "notes": ["A learned potential took the relaxation's first steps, and DFT finished it. No distortion of lower symmetry was looked for, except any that an order of spins or orbitals brings, so the crystal may be unstable against one.", "The hull is built from a list of measured and predicted phases of these elements, in the same method. Most of those were relaxed by a learned potential and then loosely by DFT, which in a few left the potential's cell as it was.", "In our tests the cohesive energies of 22 transition metals missed by 0.4 eV per atom on average, and a compound carries its elements' errors in proportion.", "The formation energy is relative to bcc Ba, fcc Cu, O₂ molecules and Cl₂ molecules.", "Our list of phases has no other structure of this formula, so none was compared.", "In our tests on oxides and fluorides of Cu or Ag that is beyond divalent, the gap in r²SCAN was typically 45 to 65% narrower than HSE06's, which may itself be too wide."], "values": {"formation_energy_eV_per_atom": -1.926, "energy_above_hull_meV_per_atom": 0, "cohesive_energy_eV_per_atom": 4.51, "band_gap_eV": 1.23, "gap_is_direct": false, "least_direct_gap_eV": 1.61, "density_g_per_cm3": 4.33, "volume_Å3_per_atom": 20.56, "magnetic_order": "none", "dimensions_of_bonding": 3, "is_polar": false, "nearest_neighbours_Å": {"Cu–O": 1.82, "Ba–O": 2.73, "Ba–Cl": 3.18}, "neighbours": {"Ba": "4 O at 2.73 Å and 4 Cl (2 at 3.18 and 2 at 3.23 Å) [distorted BaO₄Cl₄ square antiprism]", "Cu": "4 O at 1.82 Å [CuO₄ square, angles 85 to 95°]", "O": "2 Cu at 1.82 Å (95° apart) and 2 Ba at 2.73 Å", "Cl": "4 Ba (2 at 3.18 and 2 at 3.23 Å)"}, "shortest_distances_of_other_pairs_Å": {"Cu–Cu": 2.67, "Ba–Cu": 3.38}, "lowest_mixture_of_other_formulas": [{"formula": "BaCu2O4", "space_group": "Cmmm", "share_of_atoms": 0.7, "formation_energy_eV_per_atom": -1.446, "structure_is_from": "our own calculations"}, {"formula": "BaCl2", "space_group": "Fm-3m", "share_of_atoms": 0.3, "formation_energy_eV_per_atom": -2.951, "structure_is_from": "the Materials Project"}], "energy_above_that_mixture_meV_per_atom": -28}, "structure": {"cell": {"a": 5.696, "b": 13.512, "c": 5.343}, "sites": [["Ba", "4c", 0, 0.1297, 0.25], ["Cu", "4c", 0, 0.4949, 0.25], ["O", "8e", 0.2842, 0, 0], ["Cl", "4c", 0, 0.743, 0.25]], "relaxed_in": "r²SCAN", "before_relaxation": {"source": "a guess, made by putting other elements into another crystal's structure, and relaxing or resizing it with learned potentials", "space_group": "Cmcm", "cell": {"a": 5.681, "b": 13.623, "c": 5.331}, "sites": [["Ba", "4c", 0, 0.1305, 0.25], ["Cu", "4c", 0, 0.4948, 0.25], ["O", "8e", 0.2829, 0, 0], ["Cl", "4c", 0, 0.7416, 0.25]]}}, "notes_on_the_results": {"notes": ["Through its 4 O and 4 Cl, Ba shares edges with 6 Ba and 2 Cu, and corners with 4 Ba and 4 Cu. Through its 4 O, Cu shares edges with 2 Ba and 2 Cu, and corners with 4 Ba.", "The BaCl₂ in the mixture lies 4 meV per atom below its usual form, which is in space group Pnma (COD 1528836).", "The relaxed crystal is itself among the listed phases, one built by analogy with a form of BaMnO₂Cl.", "No lower state came from starting with parallel or opposed spins.", "The band gap is indirect, from Γ to a point near k = (0.5, 0.27, 0.43). The least direct gap lies at a point near k = (0.5, 0.5, 0.3). Here k is in the reciprocal axes of the conventional cell."]}, "run_times": {"relaxation_and_ground_state": ["The learned potential PET-MAD, first guess at the structure, which DFT may not use (10 atoms): 14 s on 4 vCPUs (Intel Xeon).", "r²SCAN single point, 4 runs (10 atoms): from 8 s (36 k-points, light settings) to 25 s (48 k-points, spin-polarised) on 4 vCPUs (Intel Xeon), summing to 65 s.", "r²SCAN relaxation (10 atoms, 48 k-points, 5 steps): 16 s on 4 vCPUs (Intel Xeon).", "r²SCAN single point with band energies, 3 runs (10 atoms, 48 k-points): from 13 s (bands at 23 k-points) to 16 s (bands at 59 k-points) on 4 vCPUs (Intel Xeon), summing to 43 s.", "Together these used 9.2 vCPU-minutes."]}}